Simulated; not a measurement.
{"formula": "CaMg3Rh", "space_group": "P2_1/m", "property": "optical response and colour of a metal", "method": {"name": "r²SCAN", "program": "dft", "known_error": "In our tests on 21 metals, its reflectance near 633 nm missed the measured one by 4 percentage points in the median, but by 19 to 28 in copper, TiN and AuAl₂, and in an earlier test by 38 in VN."}, "notes": ["The spectrum is that of independent particles, without local fields or spin–orbit coupling. The free electrons' damping isn't calculated, but taken as 0.1 eV. The transitions between bands are smeared by 0.1 eV, and their lifetimes, which would smooth peaks and dips, are left out.", "A reflectance is a flat surface's at normal incidence, and the colour is that of its mirror reflection in daylight. They and ε are means over polarisations. The film is free-standing and has that mean ε, and the sunlight is AM1.5G. The sphere is far smaller than the wavelength, and a value for a range is a mean over photon energy.", "The lowest plasmon is taken as the first energy at which ε₁ rises through zero with an ε₂ under 2, or under 5 if that zero is sharp. The strongest peak of energy loss can lie far higher. Over 8 eV ε₁ often grazes zero, so the plasmon can be many eV wide, and another zero could have counted. Its energy hasn't been tested against measurement."], "values": {"unscreened_plasma_energy_of_free_electrons_eV": 4.38, "least_unscreened_plasma_energy_over_polarisations_eV": 3.87, "polarisation_of_plasmon_and_onset": "in the direction in which the crystal conducts best", "lowest_plasmon_eV": 8.87, "interband_onset_eV": null, "reflectance_percent": {"450 nm": 62, "550 nm": 63, "633 nm": 70, "650 nm": 71}, "permittivity_at_633_nm": {"ε1": -11, "ε2": 10}, "interband_ε2": {"0.5 eV": 90, "0.75 eV": 55, "1 eV": 40, "1.25 eV": 26, "1.5 eV": 16, "2 eV": 9.7, "3 eV": 7.3, "5 eV": 2.6}, "plasmonic_quality_−ε1/ε2_at_633_nm": 1.1, "colour_CIELAB": {"L*": 84, "a*": 3, "b*": 3, "C*": 4}, "sunlight_absorbed_by_an_opaque_piece_percent": 28, "daylight_through_a_10_nm_film_percent": 37, "width_of_hyperbolic_range_eV": 0.0, "absorption_of_a_small_sphere_in_water_um2_per_um3": {"400 to 700 nm": 24, "700 to 1350 nm": 4.0}, "mean_interband_ε2_from_800_to_2500_nm": 41}, "structure": {"cell": {"a": 5.588, "b": 6.005, "c": 7.221, "beta": 109.93}, "sites": [["Ca", "2e", 0.0852, 0.25, 0.3961], ["Mg", "2e", 0.026, 0.25, 0.8717], ["Mg", "4f", 0.4865, 0.0001, 0.2121], ["Rh", "2e", 0.6429, 0.25, 0.5355]], "relaxed_in": "r²SCAN", "starting_structure": "a calculated one from the Alexandria database"}, "ground_state": {"method": "r²SCAN", "program": "dft", "energy_above_hull_meV_per_atom": 68, "magnetic_order": "none"}, "notes_on_the_results": {"notes": ["The free electrons' plasma energy is 4.38 eV (5.1 perpendicular to the ab plane, 4.1 along a and 3.9 along b). The plasmon is given for light polarised in the direction in which the crystal conducts best. With the transitions between bands, the lowest plasmon lies at 8.87 eV, where that polarisation's ε₁ rises through zero and ε₂, with the free electrons' part, is 0.95.", "For light polarised in the direction in which the crystal conducts best, the ε₂ of the transitions between bands is already over 1 at 0.3 eV, the lowest energy that is looked at, so no onset is given. A clear window, in which it stays under 1 just above the plasmon, is looked for only where the plasmon lies under 5 eV.", "At 633 nm, by axis, ε is −16 + 7.6i nearly perpendicular to the ab plane, −8.8 + 12i along b and −8.1 + 11i at 3° from a. Depending on the polarisation, the reflectance runs from 63 to 82%, a contrast of 19 points.", "The absorption of a small sphere of it in water has no strong, clear peak between 0.5 and 5 eV, but rises to 167 μm² per μm³ by 5 eV. The sphere's plasmon needs ε₁ near −3.5 and a small ε₂."]}, "run_times": {"this_property": ["r²SCAN single point with independent-particle optics (10 atoms, 252 k-points, 126-point k-mesh for the optics, 143 bands, k·p interpolation between the k-points): 1.9 min on 4 vCPUs (AMD EPYC)."]}}